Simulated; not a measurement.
{"formula": "CsLaTiO4", "space_group": "P2_1/m", "property": "spin–orbit splittings at the band edges", "method": {"name": "r²SCAN with spin–orbit coupling", "program": "dft", "known_error": "In our tests on 11 semiconductors with no atom heavier than tellurium, r²SCAN's split-off energies were typically 5% under the measured ones (in Carrier and Wei, arXiv:cond-mat/0403409), while its gaps are usually too narrow, and its spin splittings have had only one test against measurement (Sakano et al., arXiv:1205.3005)."}, "notes": ["The bands, and so the gap, were made self-consistent with spin–orbit coupling, with no atom moved.", "The crystal has an inversion, which with time reversal keeps every level twofold, so no band's spins are split.", "Coordinates of k are in the reciprocal axes of the conventional cell.", "The remaining notes are on the crystal's structure and ground state.", "In a wide-gap oxide of Ti, V, Nb, Ta, Mo or W, the gap in r²SCAN is typically 0 to 15% below the measured edge of absorption, by our tests."], "values": {"r²SCAN_gap_without_the_coupling_eV": 4.85, "r²SCAN_gap_with_the_coupling_eV": 4.85, "valence_top_at": "near k = (0.13, 0.21, 0.33)", "conduction_bottom_at": "Γ", "valence_spin_splitting_meV": 0, "valence_spin_splitting_coefficient_α_eV_Å": 0, "conduction_spin_splitting_meV": 0, "conduction_spin_splitting_coefficient_α_eV_Å": 0}, "structure": {"cell": {"a": 6.195, "b": 6.121, "c": 8.073, "beta": 107.85}, "sites": [["Cs", "2e", 0.1973, 0.25, 0.4292], ["La", "2e", 0.2907, 0.25, 0.951], ["Ti", "2e", 0.7531, 0.25, 0.8429], ["O", "2e", 0.9408, 0.25, 0.7092], ["O", "2e", 0.9552, 0.25, 0.0537], ["O", "4f", 0.4441, 0.5221, 0.168]], "relaxed_in": "r²SCAN", "starting_structure": "a calculated one from the Alexandria database"}, "ground_state": {"method": "r²SCAN", "program": "dft", "energy_above_hull_meV_per_atom": 76, "magnetic_order": "none"}, "notes_on_the_results": {"notes": ["Without the coupling, neither edge is a threefold level that lies clear of the other bands, so no split-off energy is given."]}, "run_times": {"this_property": ["r²SCAN+SOC single point with band energies (14 atoms, 36 k-points, with a search for the band edges over many further k-points): 12 s on 16 vCPUs (Intel Xeon)."]}}